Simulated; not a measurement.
{"formula": "Y10Ga3Bi3", "space_group": "P-62m", "property": "magnetic moments under pressure", "method": {"name": "r²SCAN, from cells of slightly less and more volume with the shape and atoms relaxed, at 0 K", "program": "dft", "known_error": "In our tests of r²SCAN on three strongly magnetic metals, the net moment's fall with pressure was within 12% of the measured one in two of them, but three times too small in YFe₂, and in 29 crystals whose d ln m/d ln V was 1 or more, another meta-GGA found no magnetic order in half, and typically differed by a factor of two in the rest."}, "notes": ["The values leave out spin–orbit coupling."], "caution": "The crystal's structure or ground state is in some doubt; see the notes after the results.", "structure": {"cell": {"a": 8.835, "c": 6.586}, "sites": [["Y", "3f", 0.2401, 0, 0], ["Y", "3g", 0.7621, 0, 0.5], ["Y", "4h", "1/3", "2/3", 0.2358], ["Ga", "3f", 0.6077, 0, 0], ["Bi", "3g", 0.3979, 0, 0.5]], "relaxed_in": "r²SCAN", "starting_structure": "a calculated one from the Alexandria database"}, "values": {"log_moment_slope_with_log_volume": 5.12, "hydrostatic_bulk_modulus_GPa": 62.3}, "ground_state": {"method": "r²SCAN", "program": "dft", "energy_above_hull_meV_per_atom": 18, "magnetic_order": "ferromagnetic", "kind_of_order_is_decided_in_this_method": false}, "notes_on_the_results": {"notes": ["With 2% less and more volume (steps of 0.02 in ln V), and the shape and atoms relaxed, in the same magnetic order, the pressure changes by +1.30 and −1.20 GPa, which is a bulk modulus of 62.3 GPa. Each 1% of volume changes a by 0.27% and c by 0.46%.", "The integral of the spin density's size, which is 0.08 μB per atom, changes by −10.72% when squeezed and by +9.76% when stretched, so d ln m/d ln V is 5.12. The net moment changes by −0.095 and +0.085 μB per formula unit.", "The remaining notes are on the crystal's structure and ground state.", "The magnetic order is undecided, since the lowest states are too close to rank with confidence. DFT often gives a metal weak moments that the real one lacks, so this one's may not be real."]}, "run_times": {"this_property": ["r²SCAN relaxation in a fixed cell, 5 runs (16 atoms, 288 k-points, spin-polarised): from 1.7 min (1 step) to 4.1 min (4 steps) on 16 vCPUs (Intel Xeon), summing to 15 min."]}}